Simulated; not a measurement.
{"formula": "Ba2AuIn3Al4", "space_group": "P-4m2", "property": "plasma frequency and Fermi velocity", "method": {"name": "r²SCAN", "program": "The DFT code and BoltzTraP2 26.3.1", "known_error": "In our tests on 28 metals, its plasma frequencies missed the measured ones by 13% in the median and were mostly too high, most of all in the magnets Fe and FeSn, at 1.7 and 2.6 times the measured."}, "notes": ["BoltzTraP2 interpolated the bands from 3570 irreducible k-points. The sums over the Fermi surface are at 300 K, without spin–orbit coupling. The plasma frequency is Drude's, unscreened. All electrons are taken to have one mean free path λ, which isn't calculated. Correlations that make electrons heavier are left out."], "values": {"plasma_frequency_eV": 3.79, "rms_fermi_velocity_1e5_m_per_s": 6.25, "resistivity_times_mean_free_path_1e-16_ohm_m2": 23.1, "lowest_plasma_frequency_eV": 2.42, "highest_plasma_frequency_eV": 4.32, "resistivity_times_mean_free_path_along_best_axis_1e-16_ohm_m2": 18.5, "resistivity_times_mean_free_path_along_worst_axis_1e-16_ohm_m2": 47.0}, "structure": {"cell": {"a": 4.702, "c": 11.552}, "sites": [["Ba", "2g", 0, 0.5, 0.2458], ["Au", "1a", 0, 0, 0], ["In", "1b", 0.5, 0.5, 0], ["In", "2g", 0, 0.5, 0.6366], ["Al", "1c", 0.5, 0.5, 0.5], ["Al", "1d", 0, 0, 0.5], ["Al", "2g", 0, 0.5, 0.8794]], "relaxed_in": "r²SCAN", "starting_structure": "a calculated one from the Alexandria database"}, "ground_state": {"method": "r²SCAN", "program": "dft", "energy_above_hull_meV_per_atom": 89, "magnetic_order": "none"}, "notes_on_the_results": {"notes": ["The plasma frequency is 4.32 eV in the ab plane and 2.42 along c, with a root mean square of 3.79. On their own k-mesh, these sums have 0.36 states per eV and atom at the Fermi level.", "The resistivity times λ is 18.5 × 10⁻¹⁶ Ω m² in the ab plane and 47.0 along c, with a harmonic mean of 23.1."]}, "run_times": {"this_property": ["r²SCAN single point with band energies (10 atoms, 196 k-points, bands at 40 k-points): 18 s on 4 vCPUs (AMD EPYC).", "r²SCAN single point with band energies, 11 runs (10 atoms, 196 k-points): from 12 s (bands at 92 k-points) to 60 s (bands at 1,785 k-points) on 16 vCPUs (AMD EPYC), summing to 5.2 min.", "BoltzTraP2, band interpolation and Boltzmann transport, 5 runs (10 atoms): from 5 s (4 bands, 40 irreducible k-points) to 18 s (5 bands, 1,350 irreducible k-points) on 4 vCPUs (AMD EPYC), summing to 43 s.", "BoltzTraP2, band interpolation and Boltzmann transport (10 atoms, 5 bands, 3,570 irreducible k-points): 63 s on 32 vCPUs (AMD EPYC).", "Together these used 2.0 vCPU-hours."]}}